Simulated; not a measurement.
{"formula": "Li5BiSi2O8", "space_group": "C2", "property": "band gap", "method": {"name": "HSE06, without phonons or spin–orbit coupling, but for the values that name the coupling", "program": "dft", "known_error": "In our tests on 56 compounds of Tl, Pb or Bi, HSE06 without spin–orbit coupling missed the measured gap by 0.5 eV on average, and was usually too wide."}, "notes": ["HSE06's band edges were sought on its k-mesh, at points where the ground state's bands lie at or near their edges, and where its own levels pointed to a narrower gap. So a place that symmetry doesn't fix is usually taken from those bands, and is only rough.", "The change that spin–orbit coupling makes to the gap is from HSE06 made self-consistent with it.", "In our tests on 16 gaps under 4 eV, HSE06 with the coupling was 0.2 eV narrower than measured on average, and it can be 1 eV narrower in an ionic crystal.", "Coordinates of k are in the reciprocal axes of the conventional cell."], "structure": {"cell": {"a": 7.402, "b": 7.753, "c": 6.378, "beta": 91.45}, "sites": [["Li", "2a", 0, 0, 0], ["Li", "2a", 0, 0.3498, 0], ["Li", "2b", 0, 0.3857, 0.5], ["Li", "4c", 0.1763, 0.6648, 0.7823], ["Bi", "2b", 0, 0.9929, 0.5], ["Si", "4c", 0.1698, 0.6666, 0.2378], ["O", "4c", 0.0313, 0.8349, 0.2179], ["O", "4c", 0.0368, 0.5019, 0.2463], ["O", "4c", 0.1893, 0.1639, 0.9503], ["O", "4c", 0.2215, 0.1955, 0.5296]], "relaxed_in": "r²SCAN", "starting_structure": "a calculated one from the Materials Project"}, "values": {"band_gap_eV": 3.84, "gap_type": "indirect", "valence_top_at": "near k = (0, 0.43, 0.5)", "conduction_bottom_at": "zone-boundary point k = (0, 1, 0.5)", "least_direct_gap_eV": 3.97, "least_direct_gap_at": "zone-boundary point k = (0, 1, 0.5)", "band_gap_with_spin_orbit_eV": 3.21, "least_direct_gap_with_spin_orbit_eV": 3.43}, "ground_state": {"method": "r²SCAN", "program": "dft", "energy_above_hull_meV_per_atom": 79, "band_gap_eV": 3.14, "band_gap_with_spin_orbit_eV": 2.54, "magnetic_order": "none"}, "run_times": {"this_property": ["HSE06 single point with band energies, 2 runs (16 atoms, bands at 4 k-points): 16 s (3×3×3 k-mesh) and 26 s (32 k-points) on 16 vCPUs (Intel Xeon).", "HSE06+SOC single point with band energies (16 atoms, 3×3×3 k-mesh, bands at 4 k-points): 2.7 min on 16 vCPUs (Intel Xeon).", "Together these used 54 vCPU-minutes."]}}